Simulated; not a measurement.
{"formula": "Tl4MnCl6", "space_group": "P4/mnc", "property": "electric field gradients and quadrupole couplings", "method": {"name": "r²SCAN+U+rVV10 (U = 1.7 eV on Mn)", "program": "dft", "known_error": "In our tests on 74 crystals, none a known magnet or with a U, 83 quadrupole couplings lay typically 10% from the measured ones, but small ones can be far off, and in four salts with nearly degenerate d orbitals Fe's Mössbauer splittings were mostly 1.6 to 3 times too large."}, "notes": ["The gradients are for atoms at rest. Vzz is the tensor's principal value of largest size. A coupling is the size of eQVzz/h, for the isotope's tabulated quadrupole moment Q (Stone, IAEA, INDC(NDS)-0833, 2021). A site's number counts its element's sites in the structure's order.", "Spin–orbit coupling is left out, which can move the gradients at and beside Tl. In our tests it moved some heavy elements' by next to nothing, and Bi's in Bi₂Se₃ by over half.", "We haven't compared a gradient at Tl with measurement, so the known error doesn't cover it.", "The gradients are those of the magnetic state, whose order, uneven filling of the orbitals or slight distortion can give a site a gradient or an asymmetry that the structure's symmetry forbids. Where it makes a site's atoms differ, the largest is given. An NQR line leaves out the hyperfine field of that order, which would split it.", "The remaining notes are on the crystal's structure and ground state.", "In our tests on five chlorides and bromides, the gap in r²SCAN with a U was up to 1.5 eV too narrow.", "With spin–orbit coupling a gap in r²SCAN+U+rVV10 is usually too narrow, so it needn't be nearer the real one than the gap without.", "r²SCAN+U+rVV10 can choose the wrong magnetic order, or give one to a crystal that really has none."], "caution": "Some of these results are doubtful; see the notes after them.", "values": {"sites": {"Tl": {"Vzz_1e21_V_per_m2": 5.32, "asymmetry": 0.93}, "Mn": {"Vzz_1e21_V_per_m2": -3.05, "asymmetry": 0.0, "isotope": "55Mn", "quadrupole_coupling_size_MHz": 24.3, "highest_NQR_line_MHz": 7.3}, "Cl1": {"Vzz_1e21_V_per_m2": 2.05, "asymmetry": 0.0, "Vzz_axis": "along c (towards a neighbouring Mn)", "isotope": "35Cl", "quadrupole_coupling_size_MHz": 4.04, "highest_NQR_line_MHz": 2.02}, "Cl2": {"Vzz_1e21_V_per_m2": 2.04, "asymmetry": 0.49, "Vzz_axis": "at right angles to c (towards a neighbouring Mn)", "isotope": "35Cl", "quadrupole_coupling_size_MHz": 4.04, "highest_NQR_line_MHz": 2.1}}}, "structure": {"cell": {"a": 8.259, "c": 8.934}, "sites": [["Tl", "8g", 0.1484, 0.6484, 0.25], ["Mn", "2a", 0, 0, 0], ["Cl", "4e", 0, 0, 0.2789], ["Cl", "8h", 0.1328, 0.2871, 0]], "relaxed_in": "r²SCAN+U+rVV10 (U = 1.7 eV on Mn)", "starting_structure": "a calculated one from the Alexandria database"}, "ground_state": {"method": "r²SCAN+U+rVV10", "program": "dft", "energy_above_hull_meV_per_atom": 9, "magnetic_order": "antiferromagnetic", "kind_of_order_is_decided_in_this_method": false}, "notes_on_the_results": {"notes": ["By Löwdin's projections, Cl1's p orbital along the axis of Vzz holds 1.85 electrons, and the two across it 1.82 each on average; Cl2's p orbital along the axis of Vzz holds 1.85 electrons, and the two across it 1.82 each on average. These counts move charge from anions to cations, so they compare only between sites with like neighbours, and to about 0.03 electron. In our tests an imbalance of under 0.2 electron followed the gradient poorly.", "Where the asymmetry is near 1, Vzz's sign and axis say little.", "The remaining notes are on the crystal's structure and ground state.", "The magnetic order is undecided, since the lowest states are too close to rank with confidence. The spins lie 7.4 Å or more apart and hardly couple, so they would be paramagnetic at all but the lowest temperatures.", "The gap depends on the order: in r²SCAN+U+rVV10 and on the same k-points, another state, with a net moment of 5.0 μB per formula unit, has a gap that is 0.05 eV narrower."]}, "run_times": {"this_property": ["r²SCAN+U+rVV10 single point with electric field gradients (22 atoms, 5×5×5 k-mesh, spin-polarised): 28 s on 16 vCPUs (AMD EPYC).", "r²SCAN+U+rVV10 single point (22 atoms, 5×5×5 k-mesh, spin-polarised): 51 s on 16 vCPUs (Intel Xeon).", "Together these used 21 vCPU-minutes."]}}